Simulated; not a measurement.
{"formula": "ScTi2Pd9", "space_group": "P4/mmm", "property": "relaxed structure and formation energy", "method": {"name": "r²SCAN", "program": "dft", "known_error": "On alloys and other crystals with few anions or none in our tests, it missed measured formation enthalpies by 0.05 eV per atom and volumes by 1.5% on average. Its competing phases and elements may have used any of our builds. Put on one zero, their energies agreed within 0.13 meV per atom in nine of ten, but about one magnetic run in fifty ended in another state."}, "notes": ["A learned potential took the relaxation's first steps, and DFT finished it. No distortion of lower symmetry was looked for, except any that an order of spins or orbitals brings, so the crystal may be unstable against one.", "The hull is built from a list of measured and predicted phases of these elements, in the same method. Most of those were relaxed by a learned potential and then loosely by DFT, which in a few left the potential's cell as it was.", "In our tests the cohesive energies of 22 transition metals missed by 0.4 eV per atom on average, and a compound carries its elements' errors in proportion.", "The states at the Fermi level are averaged over about 0.1 eV.", "A label such as Pd1 counts that element's sites, in the structure's order.", "The formation energy is relative to hcp Sc (ferromagnetic in r²SCAN, unlike the real metal; the moments lower that metal by about 40 meV per Sc atom), ω-Ti (lower in r²SCAN than its usual form) and fcc Pd (ferromagnetic in r²SCAN, unlike the real metal; the moments lower that metal by about 10 meV per Pd atom).", "Our list of phases has no other structure of this formula, so none was compared."], "values": {"formation_energy_eV_per_atom": -0.743, "energy_above_hull_meV_per_atom": 0, "cohesive_energy_eV_per_atom": 4.93, "band_gap_eV": 0.0, "states_at_fermi_level_per_eV_per_atom": 0.16, "unenhanced_sommerfeld_coefficient_mJ_per_K2_per_mol_of_atoms": 0.38, "density_g_per_cm3": 10.1, "volume_Å3_per_atom": 15.05, "magnetic_order": "none", "dimensions_of_bonding": 3, "is_polar": false, "nearest_neighbours_Å": {"Ti–Pd": 2.71, "Pd–Pd": 2.74, "Sc–Pd": 2.77}, "neighbours": {"Sc": "12 Pd (4 at 2.77 and 8 at 2.83 Å) [cuboctahedron]", "Ti": "12 Pd (4 at 2.71, 4 at 2.77 and 4 at 2.78 Å) [cuboctahedron]", "Pd1": "4 Sc at 2.77 Å and 8 Pd at 2.83 Å [cuboctahedron]", "Pd2": "8 Pd (4 at 2.74 and 4 at 2.77 Å) and 4 Ti at 2.78 Å [cuboctahedron]", "Pd3": "8 Pd at 2.74 Å and 4 Ti at 2.77 Å [cuboctahedron]", "Pd4": "2 Ti at 2.71 Å, 8 Pd (2 at 2.74, 4 at 2.77 and 2 at 2.83 Å) and 2 Sc at 2.83 Å [cuboctahedron]"}, "shortest_distances_of_other_pairs_Å": {"Sc–Ti": 3.91, "Sc–Sc": 3.92, "Ti–Ti": 3.92}, "lowest_mixture_of_other_formulas": [{"formula": "ScTi3Pd12", "space_group": "P4/mmm", "share_of_atoms": 0.667, "formation_energy_eV_per_atom": -0.725, "structure_is_from": "Alexandria"}, {"formula": "ScTiPd6", "space_group": "P4/mmm", "share_of_atoms": 0.333, "formation_energy_eV_per_atom": -0.777, "structure_is_from": "Alexandria"}], "energy_above_that_mixture_meV_per_atom": -1}, "structure": {"cell": {"a": 3.918, "c": 11.765}, "sites": [["Sc", "1a", 0, 0, 0], ["Ti", "2g", 0, 0, 0.3327], ["Pd", "1c", 0.5, 0.5, 0], ["Pd", "2e", 0, 0.5, 0.5], ["Pd", "2h", 0.5, 0.5, 0.3367], ["Pd", "4i", 0, 0.5, 0.1738]], "relaxed_in": "r²SCAN", "before_relaxation": {"source": "a calculated one from the Alexandria database", "space_group": "P4/mmm", "cell": {"a": 3.951, "c": 11.861}, "sites": [["Sc", "1a", 0, 0, 0], ["Ti", "2g", 0, 0, 0.3327], ["Pd", "1c", 0.5, 0.5, 0], ["Pd", "2e", 0, 0.5, 0.5], ["Pd", "2h", 0.5, 0.5, 0.3367], ["Pd", "4i", 0, 0.5, 0.1737]]}}, "notes_on_the_results": {"notes": ["The relaxed crystal is itself among the listed phases, one from Alexandria.", "No lower state came from starting with parallel spins."]}, "run_times": {"relaxation_and_ground_state": ["The learned potential PET-MAD, first guess at the structure, which DFT may not use (12 atoms): 10 s on 4 vCPUs (AMD EPYC).", "r²SCAN single point, 5 runs (12 atoms): from 11 s (243 k-points, light settings) to 21 s (243 k-points, spin-polarised, light settings) on 4 vCPUs (AMD EPYC), summing to 84 s.", "r²SCAN relaxation, 2 runs (12 atoms, 4 steps): 9 s (196 k-points) and 11 s (486 k-points) on 16 vCPUs (AMD EPYC).", "r²SCAN single point with band energies (12 atoms, 256 k-points, bands at 126 k-points): 13 s on 16 vCPUs (AMD EPYC).", "Together these used 15 vCPU-minutes."]}}